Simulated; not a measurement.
{"reaction": "TaF5(PMe3) → TaF5 + PMe3", "what": "Loss of PMe3 from pentafluoro(trimethylphosphine)tantalum as a neutral molecule, in the gas", "ligands": {"PMe3": "trimethylphosphine"}, "about": "Each species is calculated as one uncharged molecule in vacuum, in its lowest form found, whatever its form in a real solid, liquid or vapour. Molecules are chosen to fill series, and some have never been made.", "series": ["Loss of L from TaF5L as a neutral molecule, in the gas"], "method": {"program": "The DFT code, in Gaussian basis sets, with all electrons and scalar relativity (X2C).", "structures": "Shapes, conformers and spins were searched with the learned potential OrbMol-v2. The lowest few of each spin were then relaxed in PBE0-D3(BJ), which also gave the harmonic vibrations. That used x2c-TZVPPall on C and H, and the energies' basis on other atoms.", "energies": "Single points on those structures, each with a search for lower electronic states, in x2c-TZVPPall (quadruple zeta from K on) with added diffuse functions, and with no counterpoise correction. Open shells are unrestricted, and so is a singlet where that lowers it. Each species has the spin that is lowest in ωB97M-V, which is the main method. ωB97M(2) is a double hybrid.", "CCSD(T)": "On restricted Hartree–Fock orbitals, in x2c-TZVPPall, plus MP2's change on going to x2c-QZVPPall with added diffuse functions. Hf to Hg instead have cc-pwCVTZ-PP and cc-pwCVQZ-PP, with core potentials. The valence is correlated, with any shells just under it, and the rest is frozen. It isn't extrapolated to a complete basis.", "thermal_terms": "An ideal gas at 1 bar, of rigid rotors with PBE0-D3(BJ)'s unscaled harmonic vibrations. The entropy of modes under about 100 cm⁻¹ is damped by Grimme's formula. Only one conformer counts, so entropies and free energies of floppy molecules are rough. All the methods share these terms, and the spin–orbit shift.", "charges_and_bond_orders": "Intrinsic charges and spin populations come from the DFT code's own form of intrinsic atomic orbitals, and bond orders are Wiberg–Mayer indices in similar orbitals.", "spin_orbit_coupling": "Its shift is that of self-consistent two-component PBE0, in a triple-zeta basis with spin–orbit core potentials on heavy atoms. A light degenerate radical has its first-order lowering instead, and a free F, Cl or Br atom has its hydride's shift plus that lowering (an atom's from the DFT code's built-in PBE atom)."}, "check_against_measurements": "This reaction counts as unchecked, as the check had too few cases like it. On 25 measured binding enthalpies of neutral ligands (mostly CO on transition metals, and amines and ethers on group 13), ωB97M-V is off by a mean of 13 kJ/mol (12%), and misses the marks that were set beforehand.", "check_of_the_search": "Of 139 random reactions that were searched again, with 2.5 times the effort and other random starts, 0 of 263 species and 2 of 32 saddles came out over 4 kJ/mol lower. The largest fall in a barrier was 41 kJ/mol (13%). The reaction enthalpies moved by a mean of 0.1 kJ/mol (0.04%). That leaves out 1 whose repeat hadn't ended.", "products_less_reactants": {"enthalpy_at_298_K_kJ_per_mol": {"ωB97M-V": 119.5, "PBE0-D3(BJ)": 122.3, "r²SCAN-D4": 119.2, "ωB97M(2)": 124.2, "CCSD(T)": 120.1}, "agreement": "The 5 values agree on its sign. They span 5 kJ/mol, or 4% of ωB97M-V's.", "its_parts_kJ_per_mol": {"ωB97M-V electronic energy": 126.4, "spin–orbit shift": -0.4, "PBE0-D3(BJ) zero-point energy": -4.5, "heating to 298 K": -2.0}, "PBE0-D3(BJ)_entropy_at_298_K_J_per_mol_K": 141, "ωB97M-V_Gibbs_energy_at_1_bar_kJ_per_mol": {"298 K": 77, "500 K": 47, "700 K": 17}, "D3(BJ)_dispersion's_part_of_PBE0's_value_kJ_per_mol": 17.7}, "the_broken_bond_in_PBE0-D3(BJ)": {"ligand": "PMe3", "distances_Å": {"Ta–P": 2.705}, "bond_order": 0.46, "relaxed_force_constant_N_per_m": 103, "ligand's_intrinsic_charge_e": 0.33, "ligand's_Bader_charge_e": 0.23, "electronic_energy_to_part_the_unrelaxed_fragments_kJ_per_mol": 185, "their_relaxation_afterwards_kJ_per_mol": {"the rest": -42, "the ligand": -14}}, "ceilings_on_the_rate": {"method": "A rough ceiling, as no path was searched: the equilibrium constant, times the rate at which the two products would rejoin if every collision of hard spheres 5 Å across did so, and at most kT/h. A barrier to rejoining, a change of spin or the need to line up makes the real rate lower, perhaps by powers of ten. It's the forward rate alone, in the high-pressure limit, so a small molecule at a reactor's pressure can be far slower, and a surface far faster. The rates aren't checked against measurements, and an error of 10 kJ/mol changes one 8-fold at 300 °C. The methods share their entropies, whose error can be tenfold too, and isn't in the spread.", "200 °C": {"log10_of_the_rate_per_s": {"ωB97M-V": 4.1, "PBE0-D3(BJ)": 3.8, "r²SCAN-D4": 4.1, "ωB97M(2)": 3.5, "CCSD(T)": 4.0}, "spread_across_methods_in_powers_of_ten": 0.6, "in_ωB97M-V": {"set_by": "the products' parting", "ΔH_kJ_per_mol": 117, "log10_of_the_prefactor_of_exp(−ΔH/RT)_per_s": 16.9}}, "300 °C": {"log10_of_the_rate_per_s": {"ωB97M-V": 6.4, "PBE0-D3(BJ)": 6.1, "r²SCAN-D4": 6.4, "ωB97M(2)": 5.9, "CCSD(T)": 6.3}, "spread_across_methods_in_powers_of_ten": 0.5, "in_ωB97M-V": {"set_by": "the products' parting", "ΔH_kJ_per_mol": 115, "log10_of_the_prefactor_of_exp(−ΔH/RT)_per_s": 16.9}}, "400 °C": {"log10_of_the_rate_per_s": {"ωB97M-V": 8.0, "PBE0-D3(BJ)": 7.8, "r²SCAN-D4": 8.0, "ωB97M(2)": 7.6, "CCSD(T)": 7.9}, "spread_across_methods_in_powers_of_ten": 0.4, "in_ωB97M-V": {"set_by": "the products' parting", "ΔH_kJ_per_mol": 113, "log10_of_the_prefactor_of_exp(−ΔH/RT)_per_s": 16.8}}}, "species": [{"species": "TaF5(PMe3)", "name": "pentafluoro(trimethylphosphine)tantalum", "formula": "C3H9F5PTa", "spin": "singlet", "starts_relaxed": {"by the learned potential": 40, "by DFT, until clearly higher": 1}, "in_PBE0-D3(BJ)": {"bonds_to_the_centre": [{"ligand": "F", "count": 1, "distances_Å": {"Ta–F": 1.863}, "bond_order": 0.79, "relaxed_force_constant_N_per_m": 448, "ligand's_intrinsic_charge_e": -0.46}, {"ligand": "F", "count": 4, "distances_Å": {"Ta–F": 1.885}, "bond_order": 0.77, "relaxed_force_constant_N_per_m": 403, "ligand's_intrinsic_charge_e": -0.49}, {"ligand": "PMe3", "count": 1, "distances_Å": {"Ta–P": 2.705}, "bond_order": 0.46, "relaxed_force_constant_N_per_m": 103, "ligand's_intrinsic_charge_e": 0.33}], "angles_degrees": {"F–Ta–F": [89, 98, 99, 163, 164], "F–Ta–P": [80, 82, 83, 178]}, "centre's_charge_e": {"intrinsic": 2.1, "Bader": 3.19}, "dipole_moment_D": 6.33, "highest_filled_level_eV": -8.22, "orbital_gap_eV": 6.74, "zero_point_energy_kJ_per_mol": 329.3, "entropy_at_298_K_J_per_mol_K": 524, "strongest_harmonic_infrared_bands_[cm⁻¹,km/mol]": [[227, 70], [629, 416], [665, 224], [968, 59], [984, 58]], "atoms_Å": "Ta 0.000 0.000 0.000; F 0.941 -1.588 0.249; F -0.523 0.289 1.787; F -1.700 -0.748 -0.337; F 0.257 0.172 -1.860; F 1.411 1.218 0.265; C -0.488 3.793 -0.364; P -1.444 2.253 -0.395; C -2.754 2.477 0.837; C -2.295 2.251 -1.995; H -1.127 4.660 -0.535; H 0.007 3.885 0.603; H 0.283 3.748 -1.133; H -2.304 2.541 1.827; H -3.406 1.604 0.818; H -3.339 3.376 0.637; H -1.555 2.175 -2.791; H -2.941 1.375 -2.047; H -2.891 3.155 -2.129"}}, {"species": "TaF5", "name": "tantalum pentafluoride", "formula": "F5Ta", "spin": "singlet", "starts_relaxed": {"by the learned potential": 16, "by DFT, until clearly higher": 3}, "in_PBE0-D3(BJ)": {"bonds_to_the_centre": [{"ligand": "F", "count": 2, "distances_Å": {"Ta–F": 1.873}, "bond_order": 0.8, "relaxed_force_constant_N_per_m": 454, "ligand's_intrinsic_charge_e": -0.48}, {"ligand": "F", "count": 3, "distances_Å": {"Ta–F": 1.839}, "bond_order": 0.87, "relaxed_force_constant_N_per_m": 495, "ligand's_intrinsic_charge_e": -0.44}], "angles_degrees": {"F–Ta–F": [90, 120, 180]}, "centre's_charge_e": {"intrinsic": 2.27, "Bader": 3.25}, "dipole_moment_D": 0.01, "highest_filled_level_eV": -12.26, "orbital_gap_eV": 9.85, "zero_point_energy_kJ_per_mol": 29.5, "entropy_at_298_K_J_per_mol_K": 350, "strongest_harmonic_infrared_bands_[cm⁻¹,km/mol]": [[105, 9], [208, 47], [241, 27], [664, 292], [715, 344]], "atoms_Å": "Ta 0.000 0.000 0.000; F 1.099 0.159 1.508; F -1.099 -0.156 -1.509; F -0.525 1.751 0.200; F -0.945 -1.343 0.828; F 1.469 -0.407 -1.029"}}, {"species": "PMe3", "name": "trimethylphosphine", "formula": "C3H9P", "smiles": "CP(C)C", "spin": "singlet"}], "run_times": ["search over shapes, conformers and spins, with the learned potential OrbMol-v2, 3 runs (6 to 19 atoms): 14 to 93 s each on 4 vCPUs (AMD EPYC).", "PBE0-D3(BJ) relaxations and vibrations, in the DFT code (19 atoms): 519 s on 8 vCPUs (AMD EPYC).", "single points in four functionals, with PBE0's charges and bond orders, in the DFT code (19 atoms): 153 s on 8 vCPUs (AMD EPYC).", "PBE0-D3(BJ) relaxations and vibrations, in the DFT code, 2 runs (6 to 13 atoms): 23 to 264 s each on 4 vCPUs (AMD EPYC).", "single points in four functionals, with PBE0's charges and bond orders, in the DFT code, 2 runs (6 to 13 atoms): 43 to 56 s each on 4 vCPUs (AMD EPYC).", "PBE0 single points without and with spin–orbit coupling, in the DFT code (19 atoms): 18 s on 8 vCPUs (AMD EPYC).", "CCSD(T) in a triple-zeta basis, and MP2 in a quadruple-zeta one, in the DFT code (19 atoms): 28 s on one H200.", "PBE0 single points without and with spin–orbit coupling, in the DFT code, 2 runs (6 to 13 atoms): 4 to 5 s each on 4 vCPUs (AMD EPYC).", "CCSD(T) in a triple-zeta basis, and MP2 in a quadruple-zeta one, in the DFT code, 2 runs (6 to 13 atoms): 18 to 29 s each on 16 vCPUs (AMD EPYC).", "PBE0-D3(BJ) single points of the two unrelaxed fragments, in the DFT code (6 atoms): 12 s on 8 vCPUs (AMD EPYC)."]}